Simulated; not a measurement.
{"subject": "Diffusion of Sn along the coincidence interface of Cu(111) with Ta-terminated WC-type TaN(0001)", "series": ["Solutes and the host's own atoms diffusing along the coincidence interface of Cu(111) with Ta-terminated WC-type TaN(0001), in which the moving element changes", "Diffusion of Sn along interfaces of Cu (fcc), in which the liner or cap changes"], "method": "Plane-wave PAW r²SCAN, at a cutoff of 510 eV, with no spin–orbit coupling, zero-point energy, tunnelling or entropy. The periodic cell has 147 sites and one defect, 8.8 Å from its images. Its size is fixed, as are the atoms at its second interface, 14.7 Å away through the Cu and 11.0 Å on the other side. The perfect crystal's cell has 108 sites, and meshes that are about as dense. A learned potential proposed the defect's forms and the hops between them, some of several atoms at once, from 4.5 Å into the Cu, where heights are negative, to 1.0 Å beyond the interface. The guest wasn't tried on the sites of the TaN or inside that, where it may lie lower. An optimiser of ours then relaxed on r²SCAN's forces the forms that might be lowest, and the forms and saddles of the lowest routes, aiming at 0.03 eV/Å, on 6 k-points and with a Gaussian smearing of 0.25 eV. Those runs had no spin. It passed by those of the host's hops that the potential, corrected by the case's DFT results, put about 0.3 eV or more under their route's top. Hops in which atoms pass from site to site in a ring round the cell were left out. Each relaxed hop was traced from end to end, in steps that move no atom by more than about 1 Å, so a short one may have no points but its ends and its top. No frequencies were calculated. Each energy is a single point on 33 k-points, with a search for lower electronic states, extrapolated from a smearing of 0.15 eV. There the program solves a few k-points and interpolates to the rest, and the search's trials take a coarser mesh. The other methods are such single points on r²SCAN's deciding structures, on 33 k-points, scaled to their own volume of Cu: PBEsol (480 eV, lengths × 0.9964) and RPBE (480 eV, lengths × 1.0269). Lengths, charges and moments are r²SCAN's. A route is a chain of hops that carries Sn on without end, at least partly along the named direction, and its migration barrier is its highest point over that defect's lowest form. A guest and its vacancy or extra atom travel together, within about half the cell's width, so routes on which they part are left out. Each activation energy counts from the lowest state in its own cell, so where the interface binds the mover it can have a higher one than the crystal and still carry more. An activation energy adds the cost of forming that defect from the lowest state of Sn in the same cell, with the host's atoms taken from or given to the perfect crystal.", "known_errors": "In random cases without a gap, a second search, twice as hard and on another potential, changed the easiest direction's value by 0.03 eV on average (2% of the mean value), and by over 0.1 eV in 4 of 32, and the other direction's by 0.02 eV on average (1% of the mean value), and by over 0.1 eV in 3 of 32. In tests, mostly of metals' grain boundaries, a new search in a cell of about twice the area changed the easiest direction's value by 0.15 eV on average (8% of the mean value), and by over 0.1 eV in 7 of 12, and the other direction's by 0.13 eV on average (6% of the mean value), and by over 0.1 eV in 3 of 11. One ordered boundary or interface at 0 K isn't a real one, which is more disordered and has many routes.", "lab_check": "This sort missed its lab check, of activation energies along wires' interfaces. Differences between liners or caps were off by 0.39 eV, or 128% of their measured size. Real liners and caps are often amorphous, and ours are crystals.", "clean_interface": {"method": "r²SCAN", "surface_cells_of_wire_and_partner": [4, 3], "angle_between_their_shortest_lattice_vectors_deg": 30.0, "wire_strain_percent": 0, "partner_principal_strains_percent": [-0.6, -0.6], "wire_thickness_A": 14.7, "partner_thickness_A": 11.0, "wire_atoms_in_a_full_layer": 12, "wire_atoms_added_at_the_interface": 0, "wires_outer_layers": [{"atoms": 12, "spacing_from_the_partners_first_layer_A": 2.31}], "pairs_across_the_interface": {"Cu-N": {"shortest_A": 3.84}, "Cu-Ta": {"shortest_A": 2.54, "within_3.62_A": {"pairs_per_nm2": 54.2, "mean_A": 2.9}}}, "work_of_separation_J_m2": 3.86, "work_of_parting_one_layer_within_the_wire_J_m2": 3.1, "found_by": "learned potentials' searches over translations and the number of the wire's atoms, with the lowest forms relaxed in r²SCAN. The orientation and termination were chosen, and the interface was kept sharp."}, "doubts": ["Some of these results are doubtful; see the notes after them."], "in_the_perfect_crystal": [{"defect": "Sn on a site", "searched": {"PET-MAD": {"starts": 5, "forms": 1}, "r²SCAN": {"forms": 1}}, "forms": [{"form": "A", "Sn": {"neighbours_A": {"Cu": [2.61, 2.61, 2.61, 2.61, 2.62, 2.62, 2.62, 2.62, 2.62, 2.62, 2.62, 2.62]}, "next_atom_beyond_those_A": 3.59, "Voronoi_volume_A3": 12.7, "from_the_nearest_Cu_site_A": 0.0, "Bader_charge_e": 0.35}, "over_the_lowest_form_eV": {"r²SCAN": 0.0}}], "lowest_form_over_the_lowest_state_of_Sn_here_eV": {"r²SCAN": 0.0, "PBEsol": 0.0, "RPBE": 0.0}}, {"defect": "Sn in place of Cu, with one Cu vacancy", "searched": {"PET-MAD": {"starts": 20, "forms": 6, "paths": 10}, "r²SCAN": {"forms": 2, "paths": 2, "further_tops_looked_at": 1}}, "forms": [{"form": "A", "Sn": {"neighbours_A": {"Cu": [2.56, 2.56, 2.56, 2.56, 2.61, 2.61, 2.68, 2.68, 2.68, 2.68, 2.74]}, "next_atom_beyond_those_A": 3.41, "Voronoi_volume_A3": 14.0, "from_the_nearest_Cu_site_A": 0.2, "Bader_charge_e": 0.36}, "emptiest_Cu_site_before_it_was_emptied": {"neighbours_A": {"Cu": [2.53, 2.53, 2.53, 2.53, 2.53, 2.53, 2.53, 2.53, 2.53, 2.53, 2.53, 2.53]}, "next_atom_beyond_those_A": 3.58, "Voronoi_volume_A3": 11.4}, "nearest_atom_to_that_site_now_A": 2.33, "Sn_to_that_A": 2.33, "over_the_lowest_form_eV": {"r²SCAN": 0.0}}, {"form": "B", "Sn": {"neighbours_A": {"Cu": [2.61, 2.61, 2.61, 2.61, 2.61, 2.62, 2.62, 2.62, 2.63, 2.63, 2.63, 2.63]}, "next_atom_beyond_those_A": 3.57, "Voronoi_volume_A3": 12.7, "from_the_nearest_Cu_site_A": 0.02, "Bader_charge_e": 0.35}, "emptiest_Cu_site_before_it_was_emptied": {"neighbours_A": {"Cu": [2.53, 2.53, 2.53, 2.53, 2.53, 2.53, 2.53, 2.53, 2.53, 2.53, 2.53, 2.53]}, "next_atom_beyond_those_A": 3.58, "Voronoi_volume_A3": 11.4}, "nearest_atom_to_that_site_now_A": 2.43, "Sn_to_that_A": 4.36, "over_the_lowest_form_eV": {"r²SCAN": 0.33}}], "lowest_form_over_the_lowest_state_of_Sn_here_eV": {"r²SCAN": 0.82, "PBEsol": 0.91, "RPBE": 0.72}, "main_hops": [{"hop": 1, "between_forms": ["A", "A"], "atoms_that_move_A": [["Sn", 2.13]], "Sn_at_the_top": {"neighbours_A": {"Cu": [2.45, 2.45, 2.45, 2.45, 2.79, 2.79, 2.79, 2.79]}, "next_atom_beyond_those_A": 3.32, "Voronoi_volume_A3": 15.6, "Bader_charge_e": 0.43}, "top_over_its_two_ends_eV": {"r²SCAN": [0.51, 0.51]}, "top_over_the_lowest_form_eV": {"r²SCAN": 0.51}}, {"hop": 2, "between_forms": ["A", "B"], "atoms_that_move_A": [["Cu", 2.42]], "Cu_at_the_top": {"neighbours_A": {"Cu": [2.33, 2.34, 2.35, 2.35]}, "next_atom_beyond_those_A": 2.73, "Voronoi_volume_A3": 14.5, "Bader_charge_e": 0.07}, "top_over_its_two_ends_eV": {"r²SCAN": [0.86, 0.52]}, "top_over_the_lowest_form_eV": {"r²SCAN": 0.86}}], "lowest_route_in_any_direction": {"hops_in_a_repeat": 7, "repeat_A": 2.53, "highest_hop": 2, "migration_barrier_eV": {"r²SCAN": 0.86, "PBEsol": 0.86, "RPBE": 0.73}}}, {"defect": "Sn as an interstitial, or on a site beside an interstitial Cu atom", "not_calculated": "The learned potential put this defect's forms, and any routes that it found, over 1 eV above another's."}], "at_the_interface": [{"defect": "Sn on a site", "searched": {"PET-MAD": {"starts": 20, "forms": 4}, "r²SCAN": {"forms": 3}}, "forms": [{"form": "A", "Sn": {"height_A": -1.21, "neighbours_A": {"Cu": [2.48, 2.48, 2.48, 2.62, 2.62, 2.63, 2.73, 2.73, 2.73], "Ta": [2.91, 2.92, 2.92]}, "next_atom_beyond_those_A": 3.57, "Voronoi_volume_A3": 13.5, "from_the_nearest_Cu_site_A": 0.08, "Bader_charge_e": 0.03}, "over_the_lowest_form_eV": {"r²SCAN": 0.0}}, {"form": "B", "Sn": {"height_A": -3.21, "neighbours_A": {"Cu": [2.56, 2.58, 2.6, 2.6, 2.61, 2.61, 2.62, 2.64, 2.64, 2.65, 2.66, 2.7]}, "next_atom_beyond_those_A": 3.4, "Voronoi_volume_A3": 12.7, "from_the_nearest_Cu_site_A": 0.09, "Bader_charge_e": 0.33}, "over_the_lowest_form_eV": {"r²SCAN": 0.01}}, {"form": "C", "Sn": {"height_A": -1.21, "neighbours_A": {"Cu": [2.46, 2.54, 2.63, 2.64, 2.64, 2.66, 2.66, 2.69, 2.72], "Ta": [2.71]}, "next_atom_beyond_those_A": 3.11, "Voronoi_volume_A3": 13.9, "from_the_nearest_Cu_site_A": 0.12, "Bader_charge_e": 0.07}, "over_the_lowest_form_eV": {"r²SCAN": 0.02}}], "lowest_form_over_the_lowest_state_of_Sn_here_eV": {"r²SCAN": 0.0, "PBEsol": 0.0, "RPBE": 0.0}}, {"defect": "Sn in place of Cu, with one Cu vacancy", "searched": {"PET-MAD": {"starts": 96, "forms": 59, "paths": 239}, "r²SCAN": {"forms": 10, "paths": 10, "further_tops_looked_at": 7}}, "forms": [{"form": "A", "Sn": {"height_A": -1.18, "neighbours_A": {"Cu": [2.5, 2.58, 2.58, 2.61, 2.63, 2.63, 2.87, 3.13, 3.14], "Ta": [2.81, 2.82]}, "next_atom_beyond_those_A": 3.36, "Voronoi_volume_A3": 15.7, "from_the_nearest_Cu_site_A": 0.76, "Bader_charge_e": 0.04}, "emptiest_Cu_site_before_it_was_emptied": {"height_A": -1.16, "neighbours_A": {"Cu": [2.36, 2.48, 2.54, 2.54, 2.54, 2.55, 2.55, 2.61, 2.7], "Ta": [2.54]}, "next_atom_beyond_those_A": 3.12, "Voronoi_volume_A3": 12.6}, "nearest_atom_to_that_site_now_A": 1.6, "Sn_to_that_A": 1.6, "over_the_lowest_form_eV": {"r²SCAN": 0.0}}, {"form": "B", "Sn": {"height_A": -1.29, "neighbours_A": {"Cu": [2.53, 2.53, 2.53, 2.59, 2.59, 2.59], "Ta": [2.94, 2.94, 2.94]}, "next_atom_beyond_those_A": 3.44, "Voronoi_volume_A3": 15.8, "from_the_nearest_Cu_site_A": 0.16, "Bader_charge_e": 0.04}, "emptiest_Cu_site_before_it_was_emptied": {"height_A": -1.12, "neighbours_A": {"Cu": [2.36, 2.36, 2.36, 2.57, 2.57, 2.57, 2.7, 2.7, 2.7], "Ta": [2.82, 2.82, 2.82]}, "next_atom_beyond_those_A": 3.6, "Voronoi_volume_A3": 12.3}, "nearest_atom_to_that_site_now_A": 1.49, "Sn_to_that_A": 5.06, "host_atoms_well_off_their_sites": 3, "over_the_lowest_form_eV": {"r²SCAN": 0.06}}, {"form": "C", "Sn": {"height_A": -1.18, "neighbours_A": {"Cu": [2.48, 2.58, 2.63, 2.66, 2.66, 2.82, 2.83, 2.83], "Ta": [2.83, 2.94, 2.96]}, "next_atom_beyond_those_A": 3.19, "Voronoi_volume_A3": 15.2, "from_the_nearest_Cu_site_A": 0.8, "Bader_charge_e": 0.04}, "emptiest_Cu_site_before_it_was_emptied": {"height_A": -1.12, "neighbours_A": {"Cu": [2.36, 2.36, 2.36, 2.57, 2.57, 2.57, 2.7, 2.7, 2.7], "Ta": [2.82, 2.82, 2.82]}, "next_atom_beyond_those_A": 3.6, "Voronoi_volume_A3": 12.3}, "nearest_atom_to_that_site_now_A": 1.58, "Sn_to_that_A": 1.58, "host_atoms_well_off_their_sites": 1, "over_the_lowest_form_eV": {"r²SCAN": 0.09}}, {"form": "D", "Sn": {"height_A": -1.18, "neighbours_A": {"Cu": [2.54, 2.54, 2.55, 2.56, 2.59, 2.67, 2.77, 2.86], "Ta": [2.74, 2.9]}, "next_atom_beyond_those_A": 3.27, "Voronoi_volume_A3": 15.1, "from_the_nearest_Cu_site_A": 0.54, "Bader_charge_e": 0.04}, "emptiest_Cu_site_before_it_was_emptied": {"height_A": -1.16, "neighbours_A": {"Cu": [2.36, 2.48, 2.54, 2.54, 2.54, 2.55, 2.55, 2.61, 2.7], "Ta": [2.54]}, "next_atom_beyond_those_A": 3.12, "Voronoi_volume_A3": 12.6}, "nearest_atom_to_that_site_now_A": 1.84, "Sn_to_that_A": 2.22, "over_the_lowest_form_eV": {"r²SCAN": 0.21}}, {"form": "E", "Sn": {"height_A": -1.23, "neighbours_A": {"Cu": [2.47, 2.58, 2.6, 2.7, 2.73, 2.73, 2.87, 2.97, 3.07], "Ta": [2.75, 2.89]}, "next_atom_beyond_those_A": 3.34, "Voronoi_volume_A3": 15.5, "from_the_nearest_Cu_site_A": 0.54, "Bader_charge_e": 0.03}, "emptiest_Cu_site_before_it_was_emptied": {"height_A": -1.12, "neighbours_A": {"Cu": [2.36, 2.36, 2.36, 2.57, 2.57, 2.57, 2.7, 2.7, 2.7], "Ta": [2.82, 2.82, 2.82]}, "next_atom_beyond_those_A": 3.6, "Voronoi_volume_A3": 12.3}, "nearest_atom_to_that_site_now_A": 1.25, "Sn_to_that_A": 3.87, "host_atoms_well_off_their_sites": 2, "over_the_lowest_form_eV": {"r²SCAN": 0.29}}, {"form": "F", "Sn": {"height_A": -1.22, "neighbours_A": {"Cu": [2.51, 2.52, 2.62, 2.63, 2.67, 2.69, 2.73, 2.8], "Ta": [2.74, 2.97]}, "next_atom_beyond_those_A": 3.19, "Voronoi_volume_A3": 15.3, "from_the_nearest_Cu_site_A": 0.31, "Bader_charge_e": 0.02}, "emptiest_Cu_site_before_it_was_emptied": {"height_A": -1.16, "neighbours_A": {"Cu": [2.36, 2.48, 2.54, 2.54, 2.54, 2.55, 2.55, 2.61, 2.7], "Ta": [2.54]}, "next_atom_beyond_those_A": 3.12, "Voronoi_volume_A3": 12.6}, "nearest_atom_to_that_site_now_A": 1.63, "Sn_to_that_A": 2.73, "over_the_lowest_form_eV": {"r²SCAN": 0.31}}, {"form": "G", "Sn": {"height_A": -1.21, "neighbours_A": {"Cu": [2.49, 2.57, 2.59, 2.6, 2.63, 2.66, 2.67, 2.71, 2.71], "Ta": [2.72]}, "next_atom_beyond_those_A": 3.02, "Voronoi_volume_A3": 13.9, "from_the_nearest_Cu_site_A": 0.26, "Bader_charge_e": 0.05}, "emptiest_Cu_site_before_it_was_emptied": {"height_A": -3.24, "neighbours_A": {"Cu": [2.48, 2.49, 2.51, 2.52, 2.52, 2.53, 2.54, 2.54, 2.54, 2.57, 2.57, 2.61]}, "next_atom_beyond_those_A": 3.43, "Voronoi_volume_A3": 11.5}, "nearest_atom_to_that_site_now_A": 2.23, "Sn_to_that_A": 3.78, "over_the_lowest_form_eV": {"r²SCAN": 1.0}}], "main_hops": [{"hop": 1, "between_forms": ["E", "D"], "atoms_that_move_A": [["Sn", 1.68], ["Cu", 1.53], ["Cu", 1.13], ["Cu", 0.83], ["Cu", 0.81]], "Sn_at_the_top": {"height_A": -1.22, "neighbours_A": {"Cu": [2.5, 2.51, 2.54, 2.63, 2.66, 2.69], "Ta": [2.8, 2.94, 3.07]}, "next_atom_beyond_those_A": 3.27, "Voronoi_volume_A3": 16.0, "Bader_charge_e": 0.07}, "top_over_its_two_ends_eV": {"r²SCAN": [0.24, 0.31]}, "top_over_the_lowest_form_eV": {"r²SCAN": 0.52}}, {"hop": 2, "between_forms": ["one that isn't listed", "one that isn't listed"], "atoms_that_move_A": [["Cu", 2.51], ["Cu", 0.86]], "Cu_at_the_top": {"height_A": -1.92, "neighbours_A": {"Cu": [2.34, 2.4, 2.42, 2.42, 2.44]}, "next_atom_beyond_those_A": 2.71, "Voronoi_volume_A3": 14.6, "Bader_charge_e": -0.02}, "top_over_the_lowest_form_eV": {"r²SCAN": 1.12}}, {"hop": 3, "between_forms": ["G", "F"], "atoms_that_move_A": [["Cu", 2.18]], "Cu_at_the_top": {"height_A": -2.01, "neighbours_A": {"Cu": [2.29, 2.38, 2.4, 2.46, 2.61, 2.79, 2.87], "Sn": [2.7]}, "next_atom_beyond_those_A": 3.09, "Voronoi_volume_A3": 14.7, "Bader_charge_e": -0.0}, "top_over_its_two_ends_eV": {"r²SCAN": [0.18, 0.87]}, "top_over_the_lowest_form_eV": {"r²SCAN": 1.18}}], "lowest_route_along_[-101]": {"hops_in_a_repeat": 13, "repeat_A": {"[-101]": 5.06, "[1-21]": 0.0}, "highest_hop": 3, "migration_barrier_eV": {"r²SCAN": 1.18, "PBEsol": 1.17, "RPBE": 0.97}}, "lowest_route_along_[1-21]": {"hops_in_a_repeat": 13, "repeat_A": {"[-101]": 2.53, "[1-21]": 4.38}, "highest_hop": 3, "migration_barrier_eV": {"r²SCAN": 1.18, "PBEsol": 1.17, "RPBE": 0.97}}}, {"defect": "Sn as an interstitial, or on a site beside an interstitial Cu atom", "no_result": "No form of it was relaxed at the interface in an otherwise unchanged host."}], "result": {"in the perfect crystal": {"carried_in_r²SCAN_by": "Sn in place of Cu, with one Cu vacancy", "activation_energy_eV": {"r²SCAN": 1.68, "PBEsol": 1.78, "RPBE": 1.46}}, "along [-101]": {"carried_in_r²SCAN_by": "Sn in place of Cu, with one Cu vacancy", "activation_energy_eV": {"r²SCAN": 1.31, "PBEsol": 1.43, "RPBE": 1.14}}, "along [1-21]": {"carried_in_r²SCAN_by": "Sn in place of Cu, with one Cu vacancy", "activation_energy_eV": {"r²SCAN": 1.31, "PBEsol": 1.43, "RPBE": 1.14}}, "segregation_energy_eV_negative_if_bound": {"r²SCAN": -0.1, "PBEsol": -0.09, "RPBE": -0.2}, "easiest_top_over_the_lowest_state_in_the_perfect_crystal_eV": {"r²SCAN": 1.2, "PBEsol": 1.34, "RPBE": 0.94}, "easiest_direction_less_the_perfect_crystal_eV": {"r²SCAN": -0.37, "PBEsol": -0.35, "RPBE": -0.32}, "agreement": "The methods agree on the sign. In r²SCAN, PBEsol and RPBE the activation energy is lower along the interface. They span 0.05 eV, or 14% of the largest.", "with_the_segregation_energy_counted": {"about": "That difference plus the segregation energy is the change in the activation energy of the flux of Sn, while it's dilute and in equilibrium with the perfect crystal. A strongly bound one soon fills its sites, and then gains less.", "easiest_direction_less_the_perfect_crystal_eV": {"r²SCAN": -0.47, "PBEsol": -0.44, "RPBE": -0.52}, "agreement": "The methods agree on the sign. In r²SCAN, PBEsol and RPBE that flux has a lower activation energy along the interface. They span 0.08 eV, or 15% of the largest."}, "log10_rates": {"about": "The common logarithm of (kT/h) exp(−E/kT), per second, with that activation energy as E. The prefactor is assumed, and entropies and correlation are left out, so it may be off by a few powers of ten.", "at_100_C": {"easiest direction": {"r²SCAN": -4.8, "PBEsol": -6.4, "RPBE": -2.5, "spread": 3.9}, "perfect crystal": {"r²SCAN": -9.8, "PBEsol": -11.2, "RPBE": -6.8, "spread": 4.4}}, "at_400_C": {"easiest direction": {"r²SCAN": 3.3, "PBEsol": 2.4, "RPBE": 4.6, "spread": 2.2}, "perfect crystal": {"r²SCAN": 0.6, "PBEsol": -0.2, "RPBE": 2.2, "spread": 2.4}}}}, "structures": {"of": "Sn in place of Cu, with one Cu vacancy, at the interface, relaxed in r²SCAN", "cell_A": [[7.5849, 4.3791, 0.0], [-7.5849, 4.3791, 0.0], [0.0, 0.0, 25.7241]], "interface_at_z_A": 12.86, "symbols": "N N N Ta Ta Ta N N N Ta Ta Ta N N N Ta Ta Ta Cu Cu Cu Cu Cu Cu Cu Cu Cu Cu Cu Cu Ta Ta Ta N N N Ta Ta Ta N N N Ta Ta Ta Ta Ta Ta N N N Ta Ta Ta N N N Ta Ta Ta Ta Ta Ta N N N Ta Ta Ta N N N Ta Ta Ta Cu Cu Cu Cu Cu Cu Cu Cu Cu Cu Cu Cu Cu Cu Cu Cu Cu Cu Cu Cu Cu Cu Cu Cu Cu Cu Cu Cu Cu Cu Cu Cu Cu Cu Cu Cu Cu Cu Cu Cu Cu Cu Cu Cu Cu Cu Cu Cu Cu Cu Cu Cu Cu Cu Cu Cu Cu Cu Cu Cu Cu Cu Cu Cu Cu Cu Cu Cu Cu Cu Sn", "lowest_form_A": [[2.48, 4.38, 21.23], [2.49, 1.46, 21.23], [-0.05, 2.93, 21.23], [1.62, 0.02, 22.7], [4.19, 1.46, 22.7], [1.63, 2.9, 22.7], [-0.05, 8.76, 21.23], [-0.04, 5.84, 21.23], [-2.58, 7.31, 21.23], [-0.9, 4.4, 22.7], [1.66, 5.84, 22.7], [-0.9, 7.28, 22.7], [5.01, 8.76, 21.23], [5.01, 5.84, 21.23], [2.48, 7.31, 21.23], [4.15, 4.4, 22.7], [6.72, 5.84, 22.7], [4.15, 7.28, 22.7], [0.8, 1.46, 24.98], [-0.38, 3.5, 25.01], [2.15, 3.8, 25.01], [3.15, 1.46, 25.01], [-1.73, 5.84, 24.98], [-2.91, 7.88, 25.01], [-0.38, 8.18, 25.01], [0.62, 5.84, 25.01], [3.32, 5.84, 24.98], [2.14, 7.88, 25.01], [4.68, 8.18, 25.01], [5.68, 5.84, 25.01], [1.59, -0.02, 14.09], [4.14, 1.46, 13.94], [1.6, 2.93, 14.08], [2.46, 4.38, 15.5], [2.46, 1.46, 15.49], [-0.08, 2.93, 15.5], [1.62, 0.0, 16.93], [4.15, 1.46, 16.9], [1.62, 2.92, 16.92], [5.0, 0.0, 18.36], [2.47, 1.46, 18.36], [-0.06, 2.92, 18.36], [1.63, 0.0, 19.81], [4.16, 1.46, 19.8], [1.63, 2.92, 19.81], [-0.94, 4.4, 14.02], [1.65, 5.84, 14.01], [-0.94, 7.28, 14.01], [-0.08, 8.75, 15.5], [-0.07, 5.84, 15.48], [-2.61, 7.29, 15.47], [-0.91, 4.38, 16.91], [1.62, 5.84, 16.91], [-0.91, 7.3, 16.91], [2.47, 4.38, 18.36], [-0.06, 5.84, 18.36], [-2.59, 7.3, 18.36], [-0.9, 4.38, 19.81], [1.63, 5.84, 19.81], [-0.9, 7.3, 19.81], [4.13, 4.39, 14.03], [6.7, 5.84, 14.0], [4.13, 7.29, 14.03], [4.98, 8.77, 15.47], [5.0, 5.84, 15.48], [2.46, 7.3, 15.5], [4.15, 4.38, 16.91], [6.68, 5.84, 16.91], [4.15, 7.3, 16.91], [7.52, 4.38, 18.36], [5.0, 5.84, 18.36], [2.47, 7.3, 18.36], [4.16, 4.38, 19.81], [6.69, 5.84, 19.81], [4.16, 7.3, 19.81], [2.09, 0.7, 1.36], [0.89, 2.92, 1.36], [3.37, 2.93, 1.35], [4.62, 0.78, 1.37], [3.42, 0.01, 3.42], [2.16, 2.2, 3.42], [-0.37, 2.21, 3.42], [0.88, 0.01, 3.42], [0.94, 1.47, 5.46], [-0.34, 3.67, 5.48], [2.2, 3.67, 5.47], [3.47, 1.48, 5.48], [2.25, 0.75, 7.53], [0.97, 2.94, 7.5], [3.54, 2.96, 7.51], [4.76, 0.74, 7.6], [3.54, 0.04, 9.72], [2.34, 2.29, 9.47], [-0.24, 2.18, 9.57], [1.05, -0.02, 9.56], [2.45, 3.85, 11.78], [-0.1, 3.48, 11.75], [-0.44, 5.08, 1.37], [-1.64, 7.3, 1.36], [0.84, 7.3, 1.36], [2.1, 5.16, 1.36], [0.89, 4.39, 3.42], [-0.38, 6.57, 3.43], [-2.9, 6.59, 3.42], [-1.65, 4.39, 3.44], [-1.6, 5.85, 5.5], [-2.85, 8.06, 5.47], [-0.33, 8.04, 5.48], [0.93, 5.85, 5.49], [-0.29, 5.12, 7.55], [-1.55, 7.32, 7.54], [0.98, 7.3, 7.55], [2.25, 5.12, 7.56], [1.02, 4.39, 9.61], [-0.29, 6.61, 9.6], [-2.78, 6.57, 9.65], [-1.48, 4.4, 9.65], [-0.1, 8.17, 11.74], [0.84, 5.81, 11.62], [-1.51, 5.84, 11.74], [-2.61, 7.94, 11.74], [4.62, 5.09, 1.37], [3.41, 7.3, 1.36], [5.9, 7.31, 1.36], [7.15, 5.16, 1.36], [5.95, 4.39, 3.41], [4.68, 6.58, 3.43], [2.16, 6.58, 3.43], [3.41, 4.39, 3.42], [3.46, 5.86, 5.5], [2.19, 8.04, 5.48], [4.72, 8.05, 5.51], [6.0, 5.86, 5.48], [4.78, 5.15, 7.55], [3.48, 7.33, 7.58], [6.03, 7.32, 7.55], [7.3, 5.12, 7.53], [6.08, 4.38, 9.6], [4.78, 6.65, 9.6], [2.27, 6.55, 9.65], [3.6, 4.42, 9.63], [4.95, 8.14, 11.76], [6.0, 5.85, 11.56], [3.66, 5.83, 11.74], [2.44, 7.78, 11.83], [1.55, 1.44, 11.69]], "top_of_the_easiest_route_A": [[2.48, 4.38, 21.23], [2.49, 1.46, 21.23], [-0.05, 2.93, 21.23], [1.62, 0.02, 22.7], [4.19, 1.46, 22.7], [1.63, 2.9, 22.7], [-0.05, 8.76, 21.23], [-0.04, 5.84, 21.23], [-2.58, 7.31, 21.23], [-0.9, 4.4, 22.7], [1.66, 5.84, 22.7], [-0.9, 7.28, 22.7], [5.01, 8.76, 21.23], [5.01, 5.84, 21.23], [2.48, 7.31, 21.23], [4.15, 4.4, 22.7], [6.72, 5.84, 22.7], [4.15, 7.28, 22.7], [0.8, 1.46, 24.98], [-0.38, 3.5, 25.01], [2.15, 3.8, 25.01], [3.15, 1.46, 25.01], [-1.73, 5.84, 24.98], [-2.91, 7.88, 25.01], [-0.38, 8.18, 25.01], [0.62, 5.84, 25.01], [3.32, 5.84, 24.98], [2.14, 7.88, 25.01], [4.68, 8.18, 25.01], [5.68, 5.84, 25.01], [1.69, -0.02, 13.99], [4.21, 1.41, 14.06], [1.66, 2.84, 14.09], [2.52, 4.34, 15.48], [2.52, 1.42, 15.51], [-0.03, 2.89, 15.5], [1.66, -0.03, 16.91], [4.19, 1.43, 16.92], [1.66, 2.89, 16.93], [5.03, -0.02, 18.36], [2.5, 1.44, 18.37], [-0.03, 2.9, 18.36], [1.65, -0.01, 19.81], [4.18, 1.45, 19.81], [1.65, 2.91, 19.81], [-0.85, 4.37, 14.01], [1.69, 5.8, 14.06], [-0.85, 7.25, 14.04], [-0.02, 8.72, 15.49], [-0.01, 5.81, 15.5], [-2.55, 7.27, 15.48], [-0.86, 4.35, 16.92], [1.66, 5.81, 16.92], [-0.87, 7.28, 16.92], [2.5, 4.36, 18.36], [-0.03, 5.82, 18.36], [-2.56, 7.29, 18.36], [-0.88, 4.37, 19.81], [1.65, 5.83, 19.81], [-0.88, 7.29, 19.81], [4.22, 4.33, 13.91], [6.73, 5.79, 14.03], [4.21, 7.24, 14.04], [5.05, 8.72, 15.5], [5.04, 5.79, 15.47], [2.51, 7.27, 15.49], [4.19, 4.35, 16.9], [6.72, 5.81, 16.92], [4.19, 7.27, 16.92], [7.56, 4.36, 18.36], [5.02, 5.82, 18.36], [2.5, 7.28, 18.36], [4.18, 4.37, 19.8], [6.7, 5.83, 19.81], [4.18, 7.29, 19.81], [1.98, 0.79, 1.36], [0.79, 3.0, 1.36], [3.28, 3.0, 1.35], [4.52, 0.85, 1.36], [3.22, 0.16, 3.42], [1.97, 2.34, 3.42], [-0.56, 2.36, 3.41], [0.68, 0.15, 3.42], [0.66, 1.69, 5.46], [-0.6, 3.88, 5.48], [1.93, 3.88, 5.47], [3.18, 1.69, 5.49], [1.88, 1.02, 7.54], [0.64, 3.21, 7.53], [3.17, 3.22, 7.56], [4.39, 1.04, 7.57], [3.1, 0.37, 9.64], [1.91, 2.52, 9.58], [-0.68, 2.51, 9.52], [0.54, 0.37, 9.54], [2.85, 1.64, 11.87], [0.44, 1.76, 11.73], [-0.87, 3.77, 11.53], [-0.55, 5.17, 1.37], [-1.75, 7.38, 1.37], [0.74, 7.38, 1.35], [1.99, 5.23, 1.35], [0.7, 4.54, 3.41], [-0.57, 6.72, 3.42], [-3.09, 6.73, 3.43], [-1.84, 4.54, 3.43], [-1.88, 6.07, 5.5], [-3.14, 8.26, 5.49], [-0.62, 8.26, 5.47], [0.65, 6.07, 5.46], [-0.68, 5.42, 7.54], [-1.94, 7.6, 7.58], [0.58, 7.59, 7.54], [1.86, 5.4, 7.49], [0.5, 4.74, 9.55], [-0.79, 6.96, 9.68], [-2.01, 4.82, 9.62], [-0.88, 8.43, 11.73], [0.38, 6.19, 11.78], [-1.95, 6.05, 11.87], [-3.22, 7.67, 10.85], [4.51, 5.17, 1.36], [3.31, 7.39, 1.36], [5.8, 7.39, 1.35], [7.05, 5.23, 1.35], [5.75, 4.54, 3.42], [4.49, 6.73, 3.42], [1.96, 6.73, 3.41], [3.22, 4.54, 3.42], [3.18, 6.08, 5.46], [1.91, 8.25, 5.48], [4.44, 8.26, 5.49], [5.71, 6.09, 5.46], [4.42, 5.44, 7.5], [3.14, 7.6, 7.56], [5.67, 7.63, 7.55], [6.94, 5.41, 7.48], [5.65, 4.82, 9.55], [4.38, 6.99, 9.65], [1.78, 6.89, 9.54], [3.14, 4.84, 9.49], [4.28, 8.47, 11.76], [5.36, 6.07, 11.78], [3.0, 6.39, 11.77], [1.62, 8.29, 11.5], [1.92, 4.1, 11.67]]}, "notes_on_the_results": {"doubts": ["For Sn in place of Cu, with one Cu vacancy, at the interface: in this narrow cell it can travel through its periodic image, by a closed row of displaced atoms or by leaving a part of itself behind, which is no lone defect's route. Such forms, and the hops whose proposed paths do so, were set aside. ", "For Sn in place of Cu, with one Cu vacancy, at the interface: at its highest point in either direction the two sides have sheared by 0.5 Å, which one defect couldn't do to a wide interface, so that barrier may depend on the cell's width."]}, "run_times": ["search for forms and paths on the learned potential PET-MAD, 24 runs (107 to 148 atoms): 2 to 6,841 s each on 8 vCPUs (AMD EPYC, Intel Xeon).", "search for forms and paths on the learned potential PET-MAD, 4 runs (146 to 148 atoms): 2 to 2,660 s each on 16 vCPUs (AMD EPYC, Intel Xeon).", "r²SCAN relaxations of forms, paths and saddles in the DFT code, in which at least one calculation stopped for want of memory, 26 runs: 444 to 1,551 s each on 8 vCPUs (AMD EPYC, AMD EPYC 9755, Intel Xeon).", "r²SCAN relaxations of forms, paths and saddles in the DFT code, 41 runs (146 to 148 atoms): 338 to 6,803 s each on 16 vCPUs (AMD EPYC, AMD EPYC 9755, Intel Xeon, Intel Xeon 6975P-C, Intel Xeon Platinum 8488C).", "r²SCAN single point, with a search for lower electronic states, in the DFT code, 15 runs (108 to 147 atoms): 38 to 71 s each on one H100.", "PBEsol stresses of the perfect crystal, for its lattice, in the DFT code (1 atoms): 4 s on 16 vCPUs (AMD EPYC).", "PBEsol single point, with a search for lower electronic states, in the DFT code, 10 runs (107 to 147 atoms): 24 to 36 s each on one H100.", "RPBE stresses of the perfect crystal, for its lattice, in the DFT code (1 atoms): 5 s on 16 vCPUs (AMD EPYC).", "RPBE single point, with a search for lower electronic states, in the DFT code, 10 runs (107 to 147 atoms): 24 to 61 s each on one H100.", "r²SCAN relaxations of forms, paths and saddles in the DFT code, 12 runs (107 to 146 atoms): 200 to 1,184 s each on 8 vCPUs (AMD EPYC, AMD EPYC 9755).", "r²SCAN single point, with a search for lower electronic states, in the DFT code (147 atoms): 59 s on one H200.", "PBEsol single point, with a search for lower electronic states, in the DFT code (147 atoms): 34 s on one H200.", "RPBE single point, with a search for lower electronic states, in the DFT code (147 atoms): 35 s on one H200.", "r²SCAN single point, with a search for lower electronic states, in the DFT code, 4 runs (107 atoms): 656 to 791 s each on 16 vCPUs (AMD EPYC, Intel Xeon, Intel Xeon 6975P-C)."]}